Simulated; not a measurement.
{"formula": "La2Rh2Cd", "space_group": "P4/mbm", "property": "electric field gradients and quadrupole couplings", "method": {"name": "r²SCAN", "program": "dft", "known_error": "In our tests on 74 crystals, 83 quadrupole couplings of various elements lay typically 10% from the measured ones, and within 25% four times in five, though small ones can be far off."}, "notes": ["The gradients are for atoms at rest. Vzz is the tensor's principal value of largest size. A coupling is the size of eQVzz/h, for the isotope's tabulated quadrupole moment Q (Stone, IAEA, INDC(NDS)-0833, 2021)."], "caution": "Some of these results are doubtful; see the notes after them.", "structure": {"cell": {"a": 7.728, "c": 3.903}, "sites": [["La", "4g", 0.1671, 0.6671, 0], ["Rh", "4h", 0.3615, 0.8615, 0.5], ["Cd", "2b", 0, 0, 0.5]], "relaxed_in": "r²SCAN", "starting_structure": "a calculated one from the Materials Project"}, "values": {"sites": {"La": {"Vzz_1e21_V_per_m2": -7.33, "asymmetry": 0.71, "Vzz_axis": "along c", "isotope": "139La", "quadrupole_coupling_size_MHz": 36.5, "highest_NQR_line_MHz": 7.4}, "Rh": {"Vzz_1e21_V_per_m2": 8.84, "asymmetry": 0.34}, "Cd": {"Vzz_1e21_V_per_m2": 11.2, "asymmetry": 0.0}}}, "ground_state": {"method": "r²SCAN", "program": "dft", "energy_above_hull_meV_per_atom": 51, "magnetic_order": "none"}, "notes_on_the_results": {"notes": ["At Rh and Cd, a coarser mesh of k-points may change the gradient by up to a quarter, or by 0.04 × 10²¹ V/m² where it is small."]}, "run_times": {"this_property": ["r²SCAN single point with electric field gradients (10 atoms, 1,782 k-points): 20 s on 16 vCPUs (AMD EPYC).", "r²SCAN single point with electric field gradients (10 atoms, 784 k-points): 29 s on 4 vCPUs (AMD EPYC).", "Together these used 7.3 vCPU-minutes."]}}